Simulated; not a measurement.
{"material": "amorphous Si₃₆N₃₅C₂₉ at 2.756 g/cm³", "nominal_atomic_percent": {"C": 29.0, "N": 35.0, "Si": 36.0}, "how_its_cells_were_made": "Learned potentials (NEPs) cooled 6 melts of about 100 atoms (starting temperature 4300 to 4600 K) at 9.4 to 150 K/ps, at the stated density. Of several coolings of each, the amorphous one of lowest energy was annealed by the learned potential PET-MAD. The amorphous ones were 6 from NEP89. VASP, in r²SCAN+rVV10 without spin, then relaxed each glass's atoms at 0 K. Springs hindered gas molecules from forming while it was hot. The density is an input. So fast a quench leaves far more dangling bonds than a real film has, and the composition may really crystallise or unmix.", "cell": "Number 6 of 6. One cell's values scatter about the glass's.", "atoms_in_the_cell": {"C": 30, "N": 36, "Si": 37}, "structure": {"method": "A learned potential's quench, last relaxed in r²SCAN+rVV10 by our DFT code.", "cubic_cell_side_angstrom": 10.468, "positions_angstrom": {"C": [[9.3, 9.48, 7.97], [3.75, 0.88, 3.62], [0.58, 2.12, 6.85], [2.26, 4.09, 3.61], [1.83, 9.66, 8.33], [6.27, 4.45, 3.34], [2.64, 5.01, 2.57], [5.48, 0.08, 7.69], [0.94, 3.3, 6.33], [8.83, 8.41, 7.55], [2.23, 4.16, 6.26], [2.16, 6.31, 4.41], [9.12, 6.01, 7.62], [9.77, 7.15, 10.33], [2.18, 4.81, 4.82], [4.01, 9.02, 9.41], [3.62, 2.14, 2.96], [2.27, 2.66, 3.25], [6.94, 5.33, 2.44], [8.78, 7.17, 6.96], [9.43, 8.26, 0.54], [3.28, 9.83, 8.4], [4.03, 0.15, 7.54], [0.01, 0.94, 7.05], [10.13, 0.07, 8.21], [9.59, 5.69, 4.38], [2.56, 6.31, 3.0], [6.54, 6.67, 2.21], [0.9, 10.39, 9.04], [5.41, 0.73, 1.19]], "N": [[6.95, 5.24, 5.95], [6.83, 7.25, 1.01], [3.77, 6.44, 0.5], [6.33, 4.56, 9.76], [7.41, 2.8, 7.96], [10.24, 8.34, 3.23], [1.17, 0.4, 4.6], [4.95, 3.41, 5.31], [2.97, 7.26, 6.81], [3.94, 3.57, 0.27], [0.52, 8.41, 5.83], [7.94, 2.15, 0.39], [4.67, 2.87, 8.06], [3.41, 1.06, 6.54], [0.32, 2.32, 0.44], [5.7, 9.3, 3.58], [5.89, 7.36, 8.97], [8.63, 2.96, 5.33], [3.28, 9.07, 4.78], [9.21, 4.3, 9.7], [3.7, 8.97, 1.85], [7.69, 7.79, 4.42], [1.55, 7.88, 0.84], [9.21, 4.79, 6.98], [9.69, 4.09, 1.8], [1.4, 5.05, 0.04], [6.81, 1.52, 3.69], [7.87, 9.72, 2.28], [0.86, 0.06, 1.71], [2.97, 0.96, 0.3], [5.0, 6.75, 4.75], [3.87, 5.48, 8.61], [7.06, 9.76, 10.02], [8.9, 10.36, 4.82], [9.64, 1.72, 3.02], [1.31, 6.74, 8.42]], "Si": [[4.0, 10.03, 0.53], [8.46, 1.56, 4.3], [9.93, 4.16, 5.51], [10.45, 10.14, 5.59], [6.02, 1.73, 8.23], [3.83, 2.83, 6.53], [0.88, 1.22, 3.12], [2.54, 5.74, 7.57], [1.26, 0.88, 0.2], [2.98, 7.48, 1.63], [3.46, 7.43, 5.21], [7.73, 3.42, 9.61], [9.33, 2.38, 1.48], [8.67, 9.04, 3.7], [7.79, 3.82, 6.62], [6.41, 0.14, 2.72], [2.99, 4.88, 0.79], [2.83, 0.3, 5.08], [6.11, 7.67, 3.76], [6.7, 0.99, 10.38], [7.72, 8.8, 0.81], [4.72, 4.09, 9.25], [1.5, 8.1, 7.28], [0.09, 4.02, 0.27], [5.85, 9.15, 8.89], [4.22, 7.08, 9.4], [6.77, 6.25, 9.95], [8.86, 5.95, 9.38], [4.08, 9.63, 3.36], [4.03, 2.06, 1.13], [5.58, 2.82, 3.74], [8.16, 6.46, 5.4], [1.04, 6.73, 10.13], [0.42, 7.23, 4.46], [0.36, 8.87, 1.64], [8.77, 5.13, 2.73], [5.59, 5.05, 4.92]]}}, "density": {"method": "It's an input.", "g_per_cm3": 2.76}, "pressure": {"method": "The static pressure at that density, in r²SCAN+rVV10 by our DFT code.", "known_error": "It was within 1.5 GPa of VASP's in 19 films. It depends on the quench, and isn't a prediction of a deposited film's stress.", "gpa": -1.9}, "thermal_conductivity": {"method": "Calculated by the harmonic theory of Allen and Feldman, in r²SCAN+rVV10 without spin, by our plane-wave PAW DFT code. That relaxed the cell's atoms again at its volume, to 0.003 eV/Å, and found its force constants by perturbation theory, at 500 eV and the k-point (¼, ¼, ¼). They were interpolated to 4×4×4 wavevectors. The long-ranged forces of the Born charges are left out in this cell, where the filled and empty levels at that k-point, which may be a defect's, lie within 0.5 eV, and the levels there are smeared by 0.05 eV. A mode's diffusivity sums its couplings to the others by the heat flux, and we gave that sum's delta function a Gaussian's standard deviation of 1.9 meV, which is four spacings of the lower half of the modes. The modes have Bose–Einstein statistics, and the structure is frozen at every temperature. Anharmonicity, the long free paths of sound waves, any electrons' heat and a film's interfaces are left out.", "known_error": "It failed its check, and can read far too low. For 17 films of silicon nitride, silicon and carbon at room temperature, it gave a median 0.7 of the measured value, and 0.4 to 1.0 for eight in ten. It told them apart no better than one constant does. Hydrogenated silicon came out at a third of the measured value, and a bulk diamond-like carbon at under a tenth. Three carbon films read 0.8 to 1.5 at room temperature, and 0.4 to 0.9 at 100 K.", "cautions": ["Some of these results are doubtful; see the notes after them."], "at_300_k_w_per_m_k": 1.29, "along_x_y_and_z_at_300_k_w_per_m_k": [1.13, 1.59, 1.14], "by_temperature_w_per_m_k": {"100 K": 0.479, "150 K": 0.776, "200 K": 1.0, "250 K": 1.17, "300 K": 1.29, "400 K": 1.44, "500 K": 1.52, "600 K": 1.57}, "notes_on_the_results": {"cautions": ["In this cell, halving or doubling the Gaussian changes the value at 100 K by 20%."]}}, "run_times": ["r²SCAN+rVV10 relaxation, perturbation theory and Allen–Feldman sums in our DFT code (103 atoms): 470 s on 16 vCPUs (AMD EPYC)."]}